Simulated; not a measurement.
{"formula": "AlSbTe3", "space_group": "P2_1/m", "property": "Mössbauer parameters", "of": {"nucleus": "121Sb"}, "method": {"name": "r²SCAN+rVV10", "program": "dft", "known_error": "In our tests its isomer shifts missed 16 measured ones by 0.5 mm/s on average, and its quadrupole couplings missed 83 measured ones of various elements, three of them Sb's, by 10% in the median."}, "notes": ["The parameters are for atoms at rest. Velocities are for the γ ray of 37.13 keV. The coupling is eQVzz, for the ground level's tabulated quadrupole moment Q of −543 mb (Stone, IAEA, INDC(NDS)-0833, 2021).", "The isomer shift is against InSb, from the density at the nucleus by a straight line that is fitted to the measured shifts of 16 sites. In our tests that line put InSb itself at +0.47 mm/s, and not at zero. How well it ranks similar crystals hasn't been tested.", "Spin–orbit coupling is left out, which can move the gradients at and beside Sb and Te. In our tests it moved some heavy elements' by next to nothing, and Bi's in Bi₂Se₃ by over half.", "The remaining notes are on the crystal's structure and ground state.", "Without spin–orbit coupling, a narrow gap in r²SCAN+rVV10 of a compound of Sb, Te, Hg or Tl can be too wide as well as too narrow."], "structure": {"cell": {"a": 8.065, "b": 4.054, "c": 10.854, "beta": 92.08}, "sites": [["Al", "2e", 0.046, 0.25, 0.3838], ["Sb", "2e", 0.2884, 0.25, 0.9284], ["Te", "2e", 0.4933, 0.25, 0.1766], ["Te", "2e", 0.7756, 0.25, 0.521], ["Te", "2e", 0.9976, 0.25, 0.1515]], "relaxed_in": "r²SCAN+rVV10", "starting_structure": "a calculated one from the Alexandria database"}, "values": {"sites": {"Sb": {"isomer_shift_mm_per_s": -6.36, "quadrupole_coupling_mm_per_s": -2.17, "Vzz_1e21_V_per_m2": 4.95, "asymmetry": 0.23, "Vzz_axis": "towards a neighbouring Te"}}}, "ground_state": {"method": "r²SCAN+rVV10", "program": "dft", "energy_above_hull_meV_per_atom": 113, "magnetic_order": "none"}, "notes_on_the_results": {"notes": ["By Löwdin's projections, Sb's valence shell holds 1.94 s and 2.69 p electrons, of which the p orbital along the axis of Vzz holds 0.89 electrons, and the two across it 0.90 each on average. These counts move charge from anions to cations, so they compare only between sites with like neighbours, and to about 0.03 electron. In our tests an imbalance of under 0.2 electron followed the gradient poorly. In a few test crystals an s electron was worth about −19 mm/s of shift, and a p electron +1.", "The remaining notes are on the crystal's structure and ground state.", "Spin–orbit coupling takes the ground state's density of states at the Fermi level from 0.00 to 0.05 per eV per atom."]}, "run_times": {"this_property": ["r²SCAN+rVV10 single point with electric field gradients (10 atoms, 120 k-points): 10 s on 16 vCPUs (AMD EPYC).", "r²SCAN+rVV10 single point (10 atoms, 120 k-points): 12 s on 16 vCPUs (AMD EPYC).", "Together these used 5.9 vCPU-minutes."]}}